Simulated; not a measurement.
{"material": "amorphous In₆₅Ga₃₅ oxide", "nominal_atomic_percent": {"Ga": 14.0, "In": 26.0, "O": 60.0}, "how_its_cells_were_made": "The learned potential PET-MAD-S 1.6 cooled 6 melts of about 100 atoms (starting temperature 3000 to 3500 K) at 71 to 200 K/ps, with its pressure corrected to DFT's, to 45% of their starting temperature, and then to 300 K in a few ps. VASP, in r²SCAN+rVV10 without spin, then relaxed each glass's atoms and volume at 0 K. Springs kept the hot anions from pairing. So fast a quench leaves more disorder than a real glass has, and the composition may really crystallise or unmix.", "cell": "Number 5 of 6. One cell's values scatter about the glass's.", "atoms_in_the_cell": {"Ga": 14, "In": 26, "O": 60}, "structure": {"method": "A learned potential's quench, last relaxed in r²SCAN+rVV10 by our DFT code.", "cubic_cell_side_angstrom": 10.778, "positions_angstrom": {"Ga": [[8.85, 5.72, 5.82], [5.86, 3.24, 0.96], [2.3, 9.47, 5.02], [8.26, 6.63, 0.82], [2.9, 6.29, 9.31], [2.92, 2.98, 10.47], [4.91, 9.04, 3.81], [10.69, 4.28, 0.75], [4.58, 3.42, 8.09], [6.68, 3.78, 5.99], [5.83, 5.96, 10.15], [10.63, 6.72, 3.12], [4.45, 0.16, 9.83], [10.18, 9.7, 4.94]], "In": [[6.9, 0.72, 8.6], [1.62, 1.19, 7.46], [9.92, 9.69, 1.92], [0.62, 4.19, 5.32], [0.62, 7.29, 7.24], [1.3, 0.34, 10.71], [4.47, 8.27, 7.58], [8.53, 1.66, 0.83], [9.89, 10.4, 8.59], [9.19, 1.7, 6.18], [6.8, 9.38, 1.12], [3.12, 6.57, 4.55], [8.43, 3.82, 3.39], [7.31, 8.78, 5.61], [4.59, 0.84, 6.26], [6.07, 6.2, 2.89], [0.65, 4.06, 8.54], [0.28, 7.46, 10.54], [6.78, 0.81, 3.76], [3.65, 3.54, 5.01], [3.71, 0.95, 2.44], [2.85, 8.57, 1.53], [7.96, 3.88, 8.99], [8.08, 7.68, 8.35], [3.11, 5.32, 1.76], [0.54, 1.89, 3.14]], "O": [[10.51, 0.07, 6.53], [3.36, 10.29, 0.35], [1.89, 3.24, 3.91], [10.52, 5.45, 6.84], [4.64, 7.07, 9.38], [8.17, 4.31, 6.97], [1.75, 4.1, 0.81], [2.57, 7.54, 7.9], [4.2, 1.95, 9.48], [7.8, 6.13, 9.78], [1.81, 1.31, 1.65], [4.62, 1.77, 4.22], [1.21, 10.4, 8.79], [6.0, 2.1, 7.34], [2.64, 0.13, 5.98], [8.9, 7.5, 6.32], [0.83, 8.48, 5.46], [4.28, 5.06, 3.54], [1.68, 6.61, 3.0], [6.53, 8.03, 3.82], [8.43, 10.43, 4.99], [7.0, 2.55, 2.32], [9.75, 8.26, 3.47], [0.91, 9.08, 0.91], [5.03, 4.36, 6.38], [8.75, 1.67, 8.27], [4.22, 7.53, 2.73], [8.9, 8.35, 0.56], [9.91, 0.3, 0.02], [3.02, 9.82, 3.34], [7.12, 2.59, 10.46], [0.97, 6.0, 9.2], [3.16, 4.4, 9.12], [1.45, 2.25, 9.55], [9.84, 3.99, 9.94], [10.26, 6.08, 1.25], [5.73, 10.22, 5.17], [0.16, 10.67, 3.54], [7.3, 5.13, 4.7], [2.53, 6.86, 0.34], [3.29, 2.47, 6.93], [5.92, 4.43, 9.03], [4.74, 10.31, 8.09], [7.45, 2.36, 5.04], [7.77, 5.29, 1.98], [9.95, 5.39, 4.2], [6.36, 7.67, 7.12], [2.37, 5.21, 5.84], [9.89, 3.0, 1.84], [5.45, 10.37, 2.47], [9.95, 2.73, 4.51], [5.2, 5.02, 0.91], [7.96, 9.76, 8.12], [6.44, 7.36, 0.93], [3.82, 8.32, 5.4], [6.22, 10.69, 10.4], [8.1, 0.0, 2.11], [0.36, 2.79, 6.94], [10.16, 8.18, 8.75], [4.13, 2.64, 1.22]]}}, "density": {"method": "The volume that VASP's r²SCAN+rVV10 gave after the learned potential's quench.", "known_error": "It was 4% from the measured density (root mean square) in 45 oxide glasses and dense films.", "g_per_cm3": 6.53}, "thermal_conductivity": {"method": "Calculated by the harmonic theory of Allen and Feldman, in r²SCAN+rVV10 without spin, by our plane-wave PAW DFT code. That relaxed the cell's atoms again at its volume, to 0.003 eV/Å, and found its force constants by perturbation theory, at 500 eV and Γ. They were interpolated to 4×4×4 wavevectors, with the long-ranged forces of the Born charges. A mode's diffusivity sums its couplings to the others by the heat flux, and we gave that sum's delta function a Gaussian's standard deviation of 1 meV, which is four spacings of the lower half of the modes. The modes have Bose–Einstein statistics, and the structure is frozen at every temperature. Anharmonicity, the long free paths of sound waves, any electrons' heat and a film's interfaces are left out.", "known_error": "It usually reads low, and it failed its check on films. For about 55 bulk oxide glasses at room temperature, it gave a median 0.8 of the measured value, and 0.65 to 1.1 for eight in ten. About a quarter of those were measured as diffusivities, which we multiplied by our own heat capacities. For 19 oxide and nitride films the median was 0.8 too, but that range was 0.5 to 1.6, and it predicted the changes between one laboratory's films no better than assuming none. In–Zn and In–Ga–Zn oxides read 0.45 to 0.75, and no oxide of Hf or Zr could be checked. Other temperatures are nearly unchecked, and the cold values can be much lower still, as Si₃N₄'s was at 100 K.", "at_300_k_w_per_m_k": 0.805, "along_x_y_and_z_at_300_k_w_per_m_k": [0.878, 0.773, 0.765], "by_temperature_w_per_m_k": {"100 K": 0.446, "150 K": 0.589, "200 K": 0.688, "250 K": 0.757, "300 K": 0.805, "400 K": 0.863, "500 K": 0.894, "600 K": 0.913}}, "dielectric_response": {"method": "Perturbation theory in r²SCAN+rVV10 by our DFT code, on a shifted 2×2×2 mesh, with the ions' part from the harmonic modes at Γ. One soft mode can dominate that part in a cell.", "known_error": "These weren't themselves checked against measurements. In 356 oxide cells both constants were a median 2% above those of a method in VASP, whose static constant erred by about 25% against measured oxides. That one was 1.6 to 1.8 times too high for five of nine films with much La or Zr, and only 0.4 to 0.6 of the four highest measured constants, those of Nb₂O₅, SrTa₂O₆, LaLuO₃ and a bismuth borate.", "electronic_dielectric_constant": 4.27, "static_dielectric_constant": 16.1, "mean_born_charges_e": {"Ga": 3.01, "In": 3.27, "O": -2.12}}, "notes_on_the_results": {"remarks": ["1 of the 6 melts showed Bragg peaks at first, and ended amorphous only when cooled again, faster."]}, "run_times": ["r²SCAN+rVV10 relaxation, perturbation theory with a field and Allen–Feldman sums in our DFT code (100 atoms): 565 s on 16 vCPUs (AMD EPYC)."]}